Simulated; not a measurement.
{"formula": "YTi6Ge4", "space_group": "R-3m", "property": "electric field gradients and quadrupole couplings", "method": {"name": "r²SCAN", "program": "dft", "known_error": "In our tests on 74 crystals, none a known magnet or with a U, 83 quadrupole couplings lay typically 10% from the measured ones, but small ones can be far off, and in four salts with nearly degenerate d orbitals Fe's Mössbauer splittings were mostly 1.6 to 3 times too large."}, "notes": ["The gradients are for atoms at rest. Vzz is the tensor's principal value of largest size. A coupling is the size of eQVzz/h, for the isotope's tabulated quadrupole moment Q (Stone, IAEA, INDC(NDS)-0833, 2021). A site's number counts its element's sites in the structure's order.", "The gradients are those of the magnetic state, whose order, uneven filling of the orbitals or slight distortion can give a site a gradient or an asymmetry that the structure's symmetry forbids. Where it makes a site's atoms differ, the largest is given. An NQR line leaves out the hyperfine field of that order, which would split it.", "The remaining notes are on the crystal's structure and ground state.", "r²SCAN can give a metal moments that are too large, or that the real one lacks, and can choose the wrong order."], "caution": "Some of these results are doubtful; see the notes after them.", "values": {"sites": {"Y": {"Vzz_1e21_V_per_m2": -6.15, "asymmetry": 0.0}, "Ti": {"Vzz_1e21_V_per_m2": -3.53, "asymmetry": 0.32, "Vzz_axis": "at right angles to c", "isotope": "49Ti", "quadrupole_coupling_size_MHz": 21.1, "highest_NQR_line_MHz": 4.47}, "Ge1": {"Vzz_1e21_V_per_m2": -4.86, "asymmetry": 0.0, "isotope": "73Ge", "quadrupole_coupling_size_MHz": 23.0, "highest_NQR_line_MHz": 3.84}, "Ge2": {"Vzz_1e21_V_per_m2": -11.3, "asymmetry": 0.0, "isotope": "73Ge", "quadrupole_coupling_size_MHz": 53.4, "highest_NQR_line_MHz": 8.91}}}, "structure": {"cell": {"a": 5.583, "c": 21.337}, "sites": [["Y", "3a", 0, 0, 0], ["Ti", "18h", 0.1644, 0.8356, 0.4359], ["Ge", "6c", 0, 0, 0.1298], ["Ge", "6c", 0, 0, 0.3328]], "relaxed_in": "r²SCAN", "starting_structure": "a calculated one from the Open Quantum Materials Database"}, "ground_state": {"method": "r²SCAN", "program": "dft", "energy_above_hull_meV_per_atom": 100, "magnetic_order": "ferromagnetic"}, "notes_on_the_results": {"notes": ["At Y, Ge1 and Ge2, a coarser mesh of k-points may change the gradient by up to a quarter, or by 0.04 × 10²¹ V/m² where it is small."]}, "run_times": {"this_property": ["r²SCAN single point with electric field gradients, 2 runs (11 atoms, spin-polarised): 19 s (675 k-points) and 41 s (1,323 k-points) on 16 vCPUs (AMD EPYC)."]}}